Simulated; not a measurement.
{"formula": "BaVP", "space_group": "P4/nmm", "property": "one free layer's structure and bands, and the energy to peel it off the crystal", "method": {"name": "r²SCAN+rVV10", "program": "dft", "known_error": "Layers with moments or a Hubbard U are all but untested against measurement, and in our tests of r²SCAN+rVV10 on others its exfoliation energies lay within the wide scatter of measurements for three crystals and 35% under the one measurement for a fourth, and of gapless layers only graphene has been compared, whose work function it put 0.3 eV too low."}, "notes": ["The layer's values leave out spin–orbit coupling.", "The free layer keeps the order of spins that it has within the crystal, and no other was tried.", "r²SCAN can give a metal moments that the real one lacks, so the layer's may be false, and so may the bands that it has with them.", "The layer was relaxed with about 14 Å of vacuum between its images, keeping its symmetry, and wasn't tested for distortions or unstable vibrations. Its cell is converged to about 0.3% by its stress, with any steps made between relaxations in fixed cells.", "The space group and the ground state are the bulk crystal's, as are the sizes of the errors in the later notes, though their warnings about the method hold for the layer too."], "caution": "Some of these results are doubtful; see the notes after them.", "values": {"exfoliation_energy_meV_per_Å2": 54.6, "exfoliation_energy_meV_per_atom": 137, "layer_band_gap_eV": 0.0, "layer_states_at_fermi_level_per_eV_per_atom": 0.98, "layer_work_function_eV": 3.11, "layer_magnetic_order": "antiferromagnetic", "layer_thickness_between_outermost_nuclei_Å": 6.17, "layer_strain_when_freed_percent": 0.0, "layer_spacing_in_the_crystal_Å": 10.65, "shortest_contact_between_layers_Å": 5.14}, "structure": {"free_layer": {"layer_group_in_its_standard_setting": "p4/nmm", "cell": {"a": 3.879, "b": 3.879, "gamma": 90.0}, "columns": ["element", "x", "y", "height_Å", "moment_within_its_sphere_μB"], "atoms": [["Ba", 0.5, 0.5, -3.087, 0.0], ["Ba", 0.0, 0.0, 3.087, 0.0], ["V", 0.0, 0.5, 0.0, -1.11], ["V", 0.5, 0.0, 0.0, 1.11], ["P", 0.0, 0.0, -1.483, 0.0], ["P", 0.5, 0.5, 1.483, 0.0]], "relaxed_in": "r²SCAN+rVV10"}, "bulk_crystal": {"origin_choice": 2, "cell": {"a": 3.879, "c": 10.648}, "sites": [["Ba", "2c", 0.25, 0.25, 0.2958], ["V", "2a", 0.75, 0.25, 0], ["P", "2c", 0.25, 0.25, 0.8608]], "relaxed_in": "r²SCAN+rVV10", "starting_structure": "a calculated one from the Alexandria database"}}, "ground_state": {"method": "r²SCAN+rVV10", "program": "dft", "energy_above_hull_meV_per_atom": 92, "magnetic_order": "antiferromagnetic"}, "notes_on_the_results": {"notes": ["Those differ slightly, which adds to the error of any difference between the runs, and can by itself fail a check.", "The shortest contact between the crystal's layers is Ba–Ba, which may be partly a chemical bond, unlike those in the van der Waals crystals of our tests.", "The remaining notes are on the crystal's structure and ground state.", "Only some starts reach its moments, and DFT often gives such a metal moments that the real one lacks, so this one's may not be real."]}, "run_times": {"this_property": ["r²SCAN+rVV10 single point, 2 runs (6 atoms, 1,372 k-points, spin-polarised): 18 to 38 s each on 16 vCPUs (AMD EPYC).", "r²SCAN+rVV10 single point, 2 runs (6 atoms, 196 k-points, spin-polarised, cell with vacuum): 66 to 98 s each on 4 vCPUs (AMD EPYC).", "r²SCAN+rVV10 relaxation in a fixed cell, 2 runs (6 atoms, 196 k-points, spin-polarised, cell with vacuum, 4 steps): 75 to 83 s each on 16 vCPUs (AMD EPYC).", "r²SCAN+rVV10 single point with band energies (6 atoms, 196 k-points, bands at 96 k-points, spin-polarised, cell with vacuum): 50 s on 16 vCPUs (AMD EPYC).", "Together these used 81 vCPU-minutes."]}}